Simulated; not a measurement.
{"property": "core-level binding energies and their shifts (XPS)", "surface": "bare Rh(111)", "species": "BCl3 (boron trichloride), adsorbed whole. Its B is bonded to 1 Rh of the surface; 3 of its Cl are each bonded to 1 Rh of the surface.", "structure_from": "r²SCAN+rVV10 in our DFT code relaxed it, after a search with a learned potential. It's the lowest structure found in which the adsorbate stays whole, but the search also met a lower product of a reaction. In that functional it lies at -1.75 eV from the clean slab and the free adsorbate.", "series": ["Core levels after adsorption of chlorinating gases on bare Rh(111), changing the gas", "Core levels after adsorption of compounds of B on bare Rh(111), changing the ligands", "Core levels after adsorption of the compounds MCl3 on bare Rh(111), changing the central atom M", "Core levels after adsorption of BCl3 on the close-packed faces of bare metals, changing the metal"], "slab": "The slab was cut from the bulk crystal, with 4 atomic layers. The lowest 2 are held at the bulk's places. Here its cell has 64 Rh, B and 3 Cl in all, on 0.99 nm², which makes 1.01 of the added species per nm².", "definition": "A binding energy is the energy that takes one electron out of that atom's core shell, with the other electrons relaxed and the nuclei held, as in the main line of an X-ray photoelectron spectrum (XPS). It counts from the Fermi level. For a shift from a gas, the clean face's work function is added. A shift is this line less the other, so that a positive one is a higher binding energy. Its initial-state part is the change in the depth of the shell's Kohn–Sham level without a hole, and its final-state part is the rest, which is negative where the hole is better screened. Satellites, multiplets and vibrations are left out.", "method": "Plane-wave PAW DFT in VASP 6.6.1, in r²SCAN, RPBE and PBEsol, all on that one structure, with a cutoff of 450 eV, real-space projectors, Gaussian smearing of 0.15 eV, a Γ-centred 3×3 mesh, and the Coulomb kernel cut off across the vacuum. The PAW files are Rh, B and Cl_GW. Each energy is the difference of two self-consistent total energies, with and without the hole (ΔSCF). The hole is spherical and has no spin, and the rest of the core is frozen. The runs have no spin. The electron goes to the Fermi level. Our own classical correction, for a charge and its mirror image with the calculated dipole, takes out the repulsion of the hole's periodic images. Charges are Bader's, from critic2, and count the hole's own. They're only a rough guide to a shift, since a hole makes its atom's basin swell, and the border between two atoms of one element moves easily. So a species' gain of Bader electrons overstates what the hole draws from the slab, most of all where its atom is bonded to the surface. A bond here is a distance within about 0.4 Å of the sum of two covalent radii.", "scale": "The calculation gives only differences, so each functional is made to match one measured line of each element, which no shift depends on: B 1s at 199.98 eV in BCl3 gas (as given by Beach, 1985); Cl 2p3/2 at 207.39 eV in HCl gas (as given by Beach, 1985); Rh 3d5/2 at 307.2 eV from the Fermi level in rhodium (as given by the X-Ray Data Booklet).", "known_errors": "Our lab check was on faces of metals, clean and with atoms or small molecules. r²SCAN missed 19 measured shifts of the substrate's own top atoms by 0.07 eV on average, or 20% of their mean size (RPBE by 0.06 eV and PBEsol by 0.06 eV), and by 0.1 at most, and had the right sign in 15 of the 15 of 0.2 eV or more. It missed 34 binding energies by 0.20 eV on average, or 0.05% (RPBE by 0.26 eV and PBEsol by 0.27 eV), and by 0.7 at most. In a change of those from one species or surface to another it missed by 0.29 eV, or 23% of the changes' mean size. That met our own marks. It had no case like this one, with such a species on this sort of substrate, so these values' errors may be larger. On the molecules by which we chose the PAW files, r²SCAN's shifts differed on average from those of all-electron PySCF, whose whole core relaxes, by 0.10 eV for B (3%; 5 molecules; 0.12 eV in the final-state part alone) and 0.09 eV for Cl (3%; 7 molecules; 0.03 eV in the final-state part alone). No all-electron calculation has tested the frozen core of Rh. In tests on Al, Cu or Ru, a line moved by 0.02 eV on average and 0.07 at most with the holes twice as far apart, at the same coverage (6 holes, in PBEsol); by 0.01 eV on average and 0.02 at most with a finer k-mesh (6 holes, in PBEsol); by 0.04 eV on average and 0.14 at most with a cutoff of 600 eV and exact projectors (6 holes, in r²SCAN). At the top of a tall species the holes' distance moved one by 0.11 eV. No thicker slab of a metal was tested. No shift of a surface species from a free molecule was checked against measurements, and such a one also has the error of the face's vacuum level. The lines are for this coverage, and include the field of the species in the other cells. In three PBEsol tests outside metals, a quarter of the coverage moved a line by 0.14 to 0.37 eV, or 14 to 27% of the species' change to the vacuum level. A line also depends on its structure: bonds 0.02 Å shorter moved one molecule's Hf 4f by 0.22 eV.", "substrate": {"about": "Its own lines are of a hole in a supercell of 64 atoms of the bulk crystal, at the slab's calculated lattice. The scales' crystals have lattices of their own, so even a pure metal's line can differ a little from the one that sets its scale.", "binding_energy_eV": {"Rh 3d5/2": {"r²SCAN": 307.22, "RPBE": 307.22, "PBEsol": 307.22}}, "clean_face's_work_function_eV": {"r²SCAN": 5.14, "RPBE": 4.97, "PBEsol": 5.29}, "work_function_with_the_species_in_r²SCAN_eV": 5.07}, "lines": [{"line": "B 1s", "atom": "B1", "which_is": "B in BCl3, bonded to 3 Cl, and to Rh of the surface", "atoms_like_it_with_itself": 1, "bond_lengths_ang": {"Cl": [1.88, 1.88, 1.89], "surface Rh": [2.02]}, "height_over_the_clean_face's_outermost_heavy_atom_ang": 2.0, "binding_energy_eV": {"r²SCAN": 190.91, "RPBE": 191.21, "PBEsol": 191.14}, "shifts": [{"from": "free BCl3's B bonded to 3 Cl", "eV": {"r²SCAN": -3.94, "RPBE": -3.81, "PBEsol": -3.55}, "initial-state_part_in_r²SCAN_eV": -0.69, "final-state_part_in_r²SCAN_eV": -3.25}], "in_r²SCAN": {"bader_charge_without_and_with_the_hole_e": [1.53, 0.28], "species'_gain_of_bader_electrons_with_the_hole": 1.03, "correction_for_the_hole's_images_already_included_eV": -0.01}}, {"line": "Cl 2p3/2", "atom": "Cl2", "which_is": "Cl in BCl3, bonded to B, and to Rh of the surface", "atoms_like_it_with_itself": 3, "bond_lengths_ang": {"B": [1.89], "surface Rh": [2.54]}, "height_over_the_clean_face's_outermost_heavy_atom_ang": 2.5, "binding_energy_eV": {"r²SCAN": 199.04, "RPBE": 199.07, "PBEsol": 199.06}, "shifts": [{"from": "free BCl3's Cl bonded to B", "eV": {"r²SCAN": -2.71, "RPBE": -2.74, "PBEsol": -2.52}, "initial-state_part_in_r²SCAN_eV": 0.43, "final-state_part_in_r²SCAN_eV": -3.14}], "in_r²SCAN": {"bader_charge_without_and_with_the_hole_e": [-0.61, -0.05], "species'_gain_of_bader_electrons_with_the_hole": 0.61, "correction_for_the_hole's_images_already_included_eV": -0.02}}, {"line": "Rh 3d5/2", "atom": "Rh3", "which_is": "surface Rh bonded to 9 Rh, and to Cl of the species", "atoms_like_it_with_itself": 3, "bond_lengths_ang": {"Rh": "2.67 to 2.74", "species Cl": [2.54]}, "height_over_the_clean_face's_outermost_heavy_atom_ang": 0.1, "binding_energy_eV": {"r²SCAN": 306.86, "RPBE": 306.85, "PBEsol": 306.86}, "shifts": [{"from": "the substrate's own line", "eV": {"r²SCAN": -0.36, "RPBE": -0.37, "PBEsol": -0.36}, "initial-state_part_in_r²SCAN_eV": -0.43, "final-state_part_in_r²SCAN_eV": 0.07}], "in_r²SCAN": {"bader_charge_without_and_with_the_hole_e": [0.06, -0.06], "correction_for_the_hole's_images_already_included_eV": 0.0}}, {"line": "Rh 3d5/2", "atom": "Rh4", "which_is": "surface Rh bonded to 9 Rh, and to B of the species", "atoms_like_it_with_itself": 1, "bond_lengths_ang": {"Rh": "2.62 to 2.72", "species B": [2.02]}, "height_over_the_clean_face's_outermost_heavy_atom_ang": -0.1, "binding_energy_eV": {"r²SCAN": 307.05, "RPBE": 307.03, "PBEsol": 306.99}, "shifts": [{"from": "the substrate's own line", "eV": {"r²SCAN": -0.17, "RPBE": -0.19, "PBEsol": -0.22}, "initial-state_part_in_r²SCAN_eV": -0.54, "final-state_part_in_r²SCAN_eV": 0.37}], "in_r²SCAN": {"bader_charge_without_and_with_the_hole_e": [-0.17, -0.29], "correction_for_the_hole's_images_already_included_eV": 0.0}}], "agreement_of_the_functionals": {"shifts_whose_sign_they_agree_on": 4, "shifts_whose_sign_they_disagree_on": 0, "their_mean_span": "0.17 eV, or 9% of the shifts' mean size"}, "clean_face's_top_atoms'_binding_energies_in_r²SCAN_eV": ["Rh bonded to 9 Rh, 0.0 Å deep: 306.79", "Rh bonded to 12 Rh, 2.2 Å deep: 307.41"], "structure": {"about": "In Å, with z along the outward normal. The atoms with lines are numbered, and the rest of the species and the slab's nearest atoms follow.", "cell_ang": [[10.714, 0.0, 0.0], [-5.357, 9.279, 0.0], [0.0, 0.0, 19.0]], "atoms": ["B1 0.00 0.00 0.00", "Cl2 0.93 -1.55 0.54", "Rh3 1.34 -2.32 -1.85", "Rh4 0.02 -0.01 -2.02", "Cl -1.80 -0.03 0.54", "Cl 0.88 1.58 0.54", "Rh -2.65 -0.01 -1.85", "Rh 1.35 2.29 -1.85", "Rh 0.01 -1.56 -4.13", "Rh -1.32 0.77 -4.13", "Rh 1.37 0.76 -4.13", "Rh -1.34 -2.37 -1.97", "Rh 0.01 -4.66 -1.96", "Rh 2.69 -4.65 -1.95", "Rh 2.73 -0.01 -1.98", "Rh 1.35 -3.86 -4.08", "Rh 4.04 -2.34 -1.96", "Rh -1.35 2.34 -1.98", "Rh 2.68 -1.56 -4.10"]}, "run_times": ["the ground state of a slab in VASP, in PBEsol and then RPBE and then r²SCAN (68 atoms): 629 s on 16 vCPUs (AMD EPYC).", "a core hole of a slab in VASP, in PBEsol and then RPBE and then r²SCAN, 4 runs (68 atoms): 1,720 to 2,068 s each on 16 vCPUs (AMD EPYC, Intel Xeon)."]}